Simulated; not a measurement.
{"formula": "SrMg2Bi2", "space_group": "C2/m", "property": "refractive index and optical absorption", "method": {"name": "r²SCAN with spin–orbit coupling, by independent particles, with the shift that would give HSE06's gap without the coupling, and without excitons, local fields or phonons", "program": "dft", "known_error": "In our tests it missed 15 measured gaps of compounds of Tl, Pb or Bi by 0.4 eV on average, mostly too low, and eight refractive indices were 4% too high."}, "notes": ["Each transition is smeared by 0.1 eV, which limits how well an onset is placed.", "The remaining notes are on the crystal's structure and ground state.", "Without spin–orbit coupling, the gap in r²SCAN+rVV10 of a compound of Pb, Bi or Po can be far wider than the real one, as it is in PbTe and Bi₂Te₃.", "With spin–orbit coupling a gap in r²SCAN+rVV10 is usually too narrow, so it needn't be nearer the real one than the gap without."], "caution": "Some of these results are doubtful; see the notes after them.", "structure": {"cell": {"a": 6.994, "b": 6.152, "c": 7.582, "beta": 105.36}, "sites": [["Sr", "2a", 0, 0, 0], ["Mg", "4h", 0, 0.246, 0.5], ["Bi", "4i", 0.3297, 0, 0.7481]], "relaxed_in": "r²SCAN+rVV10", "starting_structure": "a calculated one from the Alexandria database"}, "values": {"refractive_index_at_long_wavelengths": 3.88, "electronic_permittivity": 15.1, "refractive_index_at_589_nm": 4.52, "refractive_index_at_589_nm_by_polarisation": {"at 6° from c": 4.36, "along b": 4.16, "nearly perpendicular to the bc plane": 5.04}, "birefringence_at_long_wavelengths": 0.701, "birefringence_at_589_nm": 0.876, "abbe_number": null, "onset_of_direct_absorption_at_1_per_μm_eV": 0.54, "onset_above_band_gap_eV": 0.42, "onset_of_direct_absorption_at_10_per_μm_eV": 1.5, "direct_absorption_at_589_nm_per_μm": 33, "efficiency_of_an_ideal_solar_cell_0.5_μm_thick_by_direct_absorption_percent": 0.3}, "ground_state": {"method": "r²SCAN+rVV10", "program": "dft", "energy_above_hull_meV_per_atom": 89, "magnetic_order": "none"}, "notes_on_the_results": {"notes": ["Every transition is moved down by 0.07 eV, which without the coupling would make the least direct gap 0.56 eV, as in HSE06. The coupling narrows r²SCAN's least direct gap by 0.32 eV, to 0.30 eV, which the shift makes 0.23 eV. It narrows r²SCAN's band gap by 0.36 eV, and the same change turns the 0.48 eV in HSE06 into 0.12 eV.", "Direct absorption that is under 1 per μm, but can still matter in a thick piece, begins at the least direct gap of 0.23 eV.", "Some polarisation reaches 1 per μm at 0.23 eV, but from 0.31 to 0.47 eV none does, and only at 0.76 eV do they all. The first polarisation lies at 40° from c and the last at 24° from a, 89° apart. In between, the strongest absorption falls back to 0.26 per μm, at 0.40 eV.", "Up to 7 eV, the mean ε₂, smoothed by 0.1 eV, has a peak of 18 at 3.4 eV.", "Light of 589 nm lies above the direct gap, so the index there is the real part of a complex one, which we haven't tested and which can change fast with the wavelength. The mean index doesn't rise from 656 nm to 486, where it is 4.42 and 3.96, so it has no Abbe number.", "Sunlight (AM1.5G) offers 69.0 mA/cm² above the band gap of 0.12 eV, of which a film 500 nm thick on a mirror, with no reflection at its front, absorbs 63.3 by direct transitions. With only the radiative loss of a perfect absorber with that gap, a film's efficiency would be 0.3%.", "Without the coupling, by the same functional and shift, absorption would reach 1 per μm at 0.95 eV, which is 0.47 eV above its band gap of 0.48 eV; the spread between polarisations would be 0.63 eV; at 589 nm the absorption would be 24 per μm and the index 4.81; a film's efficiency would be 11.1%.", "A weaker band lies below the main absorption, and the onset at 1 per μm may be either's.", "The remaining notes are on the crystal's structure and ground state.", "The crystal lies 89 meV per atom above another structure of this formula, one from the Materials Project in space group P-3m1."]}, "run_times": {"this_property": ["r²SCAN single point, 2 runs (5 atoms): 9 s (75 k-points) and 16 s (252 k-points) on 4 vCPUs (Intel Xeon).", "r²SCAN single point with band energies, 2 runs (5 atoms, 147 k-points): 15 s (bands at 10 k-points) and 27 s (bands at 219 k-points) on 4 vCPUs (Intel Xeon).", "HSE06 single point with band energies (5 atoms, 108 k-points, bands at 1 k-point): 17 s on 16 vCPUs (Intel Xeon).", "r²SCAN+SOC single point with band energies (5 atoms, 108 k-points, with a search for the band edges over many further k-points): 6 s on 16 vCPUs (AMD EPYC).", "r²SCAN+SOC ground state and band symmetries (5 atoms, 144 k-points): 33 s on 16 vCPUs (Intel Xeon).", "r²SCAN+SOC single point with independent-particle optics (5 atoms, 147 k-points, 3,969-point k-mesh for the optics, 126 bands): 2.3 min on 16 vCPUs (AMD EPYC).", "r²SCAN single point with independent-particle optics (5 atoms, 147 k-points, 3,969-point k-mesh for the optics, 63 bands): 1.8 min on 16 vCPUs (Intel Xeon).", "r²SCAN single point with independent-particle optics (5 atoms, 243 k-points, 63 bands, k·p interpolation between the k-points): 53 s on 4 vCPUs (Intel Xeon).", "Together these used 89 vCPU-minutes."]}}